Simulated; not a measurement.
{"formula": "K4Er3ScO8", "space_group": "R-3m", "property": "point defect", "of": {"defect": "F on O's site", "site": ["O", "18h", 0.1617, 0.8383, 0.5607]}, "method": {"name": "HSE06 supercell at one k-point, with the atoms held where r²SCAN left them after a search in PBEsol, and corrected for its size", "program": "VASP 6.6.1, with our DFT code for the band gap and the permittivities, and pydefect 0.10.1 for the correction"}, "notes": ["Charges from +1 to −1 were calculated, in a supercell of 64 atoms whose images lie 9.9 Å apart. There, at one mean-value k-point, away from Γ, VASP relaxed eleven defect structures with PBEsol, and then, with r²SCAN, the best at each charge that the defect held. A relaxation stops, often at its first step in the second functional, once it is predicted to gain under 4 meV more in the first or 8 meV in the second, and that gain is counted. One that runs out of steps may have up to 50 meV left. The size correction (after Kumagai and Oba) uses a static permittivity of 8.7 to 18.5 by axis. Of two sites it is on the one that is lowest at a charge of +1, by 0.14 eV in PBEsol. Its other charges were started only there, and on another site its levels may differ.", "Only the nearest neighbours are listed, so longer bonds may be left out.", "The remaining notes are on the crystal's structure and ground state.", "Er is calculated as trivalent, with its 4f electrons held in the core, so their moment and levels are left out. Its PAW file is pslibrary's, regenerated with an added f projector that was set by agreement with VASP.", "The gap in r²SCAN is usually too narrow, but the 4f levels that are left out, above all Pr's and Tb's, can really lie inside a wide gap, and make the real one narrower still."], "caution": "Some of these results are doubtful; see the notes after them.", "values": {"host_band_gap_eV": 5.5, "stable_charges": [1, 0], "further_charges_may_be_stable": true, "transition_levels": [{"charges": "+1/0", "above_valence_band_eV": null, "below_conduction_band_eV": null}]}, "structure": {"cell": {"a": 6.724, "c": 18.493}, "sites": [["K", "3a", 0, 0, 0], ["K", "9e", 0.5, 0, 0], ["Er", "9d", 0.5, 0, 0.5], ["Sc", "3b", 0, 0, 0.5], ["O", "6c", 0, 0, 0.2285], ["O", "18h", 0.1617, 0.8383, 0.5607]], "relaxed_in": "r²SCAN", "starting_structure": "a calculated one from the Alexandria database"}, "ground_state": {"method": "r²SCAN", "program": "our DFT code", "energy_above_hull_meV_per_atom": 11, "magnetic_order_without_4f_moments": "none"}, "notes_on_the_results": {"notes": ["VASP then ran HSE06 on two of the defect's structures and on the perfect cell, with the atoms held. Those are the states that were stable in r²SCAN or might become so, and the hybrid hasn't tested any other charge. The valence-band top is the perfect cell's highest level, moved by r²SCAN's step from its k-point to the true top, and the gap of 5.5 eV is HSE06's by our DFT code. The 4f electrons of Er are held in the core, so any band edge, level or trapping that they would bring is left out.", "As the Fermi level rises through the gap, the defect's charge goes from +1 to 0. (+1/0) isn't settled: at a charge of 0, the study in r²SCAN, with self-interaction taken out, traps its electron, and the hybrid binds it less than that study does, and by under 0.6 eV if at all, on a structure from that study. It isn't known whether the defect can turn negative.", "Counting from the valence-band top, the study from r²SCAN's energies, in the same gap, has (+1/0) at 4.76 eV. That study's energy at a charge of 0 isn't plain r²SCAN's, whose self-interaction tends to spread a carrier. The trapped electron's energy is taken from its orbital, as calculated in the same structure without that carrier.", "At a charge of +1, it has 2 Er at 2.41 Å, 1 Sc at 2.48 Å and 3 K at 2.72 Å, where O had 1 Sc at 2.19 Å, 2 Er at 2.27 Å and 3 K at 2.74 to 2.80 Å.", "With self-interaction taken out, the study in r²SCAN traps an electron 0.74 eV from the conduction-band bottom, at a charge of 0. Methods can differ by half an eV or more on such a carrier, even on one structure.", "At a charge of −1 the extra electrons spread widely from each of the search's usual starting structures that settled in PBEsol, whose conduction band lies too low. So four distorted starting structures were relaxed again at a k-point where that band lies 0.41 eV higher. None gave a settled structure with those electrons localised in the gap. A DX centre isn't ruled out.", "These further numbers aren't settled. A state at a charge of 0 isn't counted, since a carrier is bound less than in r²SCAN with its self-interaction taken out. If it is counted, then by HSE06's own states, at +1 and 0, (+1/0) lies 0.04 eV inside the conduction band.", "No starting structure put a second electron into the first one's distortion, so a state with two may lie lower than any here, which would deepen its level or add one.", "HSE06 often makes so wide a gap too narrow, by a few tenths of an eV or, in the widest, by over 2 eV, so levels may lie further from one edge or both than is given, and one just inside the true gap may be missed."], "on_the_method": {"known_error": "Twenty donors' levels were 0.13 eV from measured ones on average, but the eight deeper than 0.1 eV were 0.3 off and the worst 1.2."}}, "run_times": {"this_property": ["Our DFT code, r²SCAN single point (16 atoms, 50 k-points): 3 s on 4 vCPUs (AMD EPYC).", "Our DFT code, HSE06 single point with band energies (16 atoms, 25 k-points, bands at 1 k-point): 52 s on 16 vCPUs (Intel Xeon).", "Our DFT code, r²SCAN single point with band energies (16 atoms, 108 k-points, bands at 4 k-points): 19 s on 4 vCPUs (Intel Xeon).", "Our DFT code, r²SCAN DFPT Γ-point phonons, permittivity and Born charges with their ground state (16 atoms, 50 k-points, 72-point k-mesh for the field's response in a reduced basis): 8.0 min on 16 vCPUs (Intel Xeon).", "pydefect, finite-size charge corrections, 16 runs: 2 to 5 s each on 4 vCPUs (AMD EPYC), summing to 48 s.", "Its runs, timed or not, include those on the perfect crystal, and the semilocal search for the defect's structures."]}}